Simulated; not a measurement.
{"formula": "TlLaGeSe4", "space_group": "Pbca", "property": "point defect", "of": {"defect": "La on Ge's site"}, "method": {"name": "r²SCAN+rVV10 supercell at one k-point, searched from several starting structures in PBEsol, corrected for its size, and set against HSE06's band edges", "program": "VASP 6.6.1, with our DFT code for the band edges and the permittivity, and pydefect 0.10.1 for the correction", "known_error": "This sort of defect wasn't checked systematically, but donors' levels deeper than 0.1 eV were 0.4 eV from measured ones on average, and anion vacancies' 0.6 eV, and localised holes were up to 0.8 eV too deep; formation energies were 0.5 eV off for Schottky and Frenkel pairs, nearly all in halides, and a like calculation of neutral oxygen vacancies was 0.8 eV off."}, "notes": ["The remaining notes are on the crystal's structure and ground state.", "The gap in r²SCAN+rVV10 is typically 20 to 30% too narrow, by our tests.", "With spin–orbit coupling a gap in r²SCAN+rVV10 is usually too narrow, so it needn't be nearer the real one than the gap without."], "caution": "Some of these results are doubtful; see the notes after them.", "values": {"host_band_gap_eV": 1.99, "stable_charges": [1, 0, -1], "transition_levels": [{"charges": "+1/0", "above_valence_band_eV": null, "below_conduction_band_eV": null}, {"charges": "0/-1", "above_valence_band_eV": 0.69, "below_conduction_band_eV": 1.3, "kind": "hole localised at the defect"}], "formation_energy_with_fermi_level_at_valence_band_top_eV": {"+1": 2.17, "0": 2.58, "-1": 3.27}, "formation_energy_with_fermi_level_in_mid_gap_eV": 2.28, "growth_for_these_energies": {"favours_the_defect": "most", "chemical_potentials_from_elements_at_0_K_eV": {"La": -5.24, "Ge": -0.41}, "in_equilibrium_with": ["solid La₁₀Se₁₉ from the Materials Project", "solid Tl₄GeSe₄ from the Materials Project", "solid TlLa₅Se₈ from the Materials Project"]}, "opposite_growth": {"chemical_potentials_from_elements_at_0_K_eV": {"La": -5.49, "Ge": -0.07}, "in_equilibrium_with": ["solid Tl₂Ge₂Se₅ from the Materials Project", "solid GeSe from Alexandria", "solid GeSe₂ from the Materials Project"], "adds_to_formation_energy_eV": 0.6}, "unpaired_electrons": {"+1": 0, "0": 1, "-1": 0}, "capture_of_a_carrier": {"charge_before": 0, "captures": "electron", "zero_phonon_line_eV": 1.3, "relaxation_energy_eV": 0.55, "mean_phonon_energy_meV": 18, "huang_rhys_factor": 30.5, "classical_barrier_to_nonradiative_capture_eV": 0.26, "emission_peak_if_radiative_eV": 0.75, "emission_width_at_300_K_eV": 0.4}}, "structure": {"cell": {"a": 7.132, "b": 19.116, "c": 11.54}, "sites": [["Tl", "8c", 0.1695, 0.1969, 0.2476], ["La", "8c", 0.2277, 0.0664, 0.8935], ["Ge", "8c", 0.2158, 0.1134, 0.5564], ["Se", "8c", 0.0331, 0.685, 0.0015], ["Se", "8c", 0.0726, 0.5844, 0.4069], ["Se", "8c", 0.0932, 0.6605, 0.7031], ["Se", "8c", 0.1232, 0.0047, 0.6411]], "relaxed_in": "r²SCAN+rVV10", "starting_structure": "a measured one from the Crystallography Open Database"}, "ground_state": {"method": "r²SCAN+rVV10", "program": "our DFT code", "energy_above_hull_meV_per_atom": 0, "magnetic_order": "none"}, "notes_on_the_results": {"notes": ["Charges from +1 to −1 were calculated, in a supercell of 112 atoms whose images lie 13.6 Å apart. There, at one mean-value k-point, away from Γ, VASP relaxed nine defect structures with PBEsol, and then, with r²SCAN+rVV10, the best at each charge that the defect held. A relaxation stops, often at its first step in the second functional, once it is predicted to gain under 4 meV more in the first or 8 meV in the second, and that gain is counted. One that runs out of steps may have up to 50 meV left. The size correction (after Kumagai and Oba) uses a static permittivity taken as 14.4 to 19.1 by axis. In our DFT code's perturbation theory with r²SCAN a polar vibration is too near zero in frequency to fix the permittivity, and that vibration is taken as real and very soft.", "Aligned by the mean electrostatic potential, HSE06's valence-band top lies 0.20 eV below r²SCAN+rVV10's, and its conduction-band bottom 0.18 eV above r²SCAN+rVV10's, whose gap is 1.61 eV with the supercell's settings. These values leave out spin–orbit coupling, which narrows the ground state's gap by 0.13 eV. Unless it is said below, a deep level stays put while those edges move, so its depth changes by that edge's shift.", "The level (+1/0) isn't settled, since if the localised hole comes out too deep, it comes out too near the valence band. The crossing (+1/−1) doesn't depend on that, and lies 0.55 eV above the valence-band top. At the level (0/−1) the hole is localised on a pair of Se that were 3.43 Å apart. Its energy is taken from the orbital that it empties, in the distorted cell with that orbital filled, since r²SCAN would spread it out, and moves with the valence-band top from r²SCAN to HSE06.", "At a charge of −1, it has 5 Se at 2.79 to 3.37 Å, where Ge had 4 Se at 2.34 to 2.39 Å, and lies 1.1 Å off the site, and one Se atom has moved 0.9 Å away from the defect's site. At a charge of +1, it has 5 Se at 2.75 to 3.36 Å, where Ge had 4 Se at 2.34 to 2.39 Å, and lies 1.1 Å off the site, and 2 Se atoms have moved 0.8 to 0.9 Å away from the defect's site, and two Se have formed a bond of 2.37 Å. At a charge of 0 the defect has the localised hole. It is shared by two Se, which close from 3.43 to 3.00 Å and hold 39% and 25% of its orbital.", "At a charge of 0 the defect can capture an electron from the conduction-band bottom, which frees 1.30 eV. The atoms then move, by 6.8 amu^½ Å in mass-weighted distance, and give 0.55 eV to phonons, so the emission peaks at 0.75 eV. Of that relaxation, 0.09 eV is the correction for the cell's size, mostly for the ions' polarisation beyond it. The motion and its forces are only those within the cell. By the forces that set off that motion, the phonons' mean energy is 18 meV, and so the Huang–Rhys factor is 30. That makes the band 0.23 eV wide at half its height in the cold, and 0.40 eV at 300 K. The two states' parabolas cross 0.26 eV up, which is the classical barrier to capture without light. Any error in HSE06's gap passes into these energies. Stiff modes rule the phonons' mean energy, so the Huang–Rhys factor is a lower bound. In our tests in GaN, this method's emission peaks were 0.15 to 0.9 eV too low.", "At a charge of +1 at least one starting structure didn't settle, or rearranged the whole cell, and is left out. Where La has a partly filled d or f shell, its levels are less sure, since r²SCAN misplaces such a shell.", "These numbers aren't settled, and are only for information. Counted from the valence-band top, the runs put the level (+1/0) at 0.41 eV.", "The charge 0 is stable by only 0.14 eV, which is within this method's error, so it may not be stable at all. This La has no valence electron left to give once the defect's charge is −1, so at +1 the further holes are on the host's atoms. Only the nearest neighbours are listed, so longer bonds may be left out.", "The remaining notes are on the crystal's structure and ground state.", "The ground state's band edges weren't searched for again with spin–orbit coupling, so its gap with that may be too wide."]}, "run_times": {"this_property": ["Our DFT code, r²SCAN single point (56 atoms, 6 k-points): 1.7 min on 4 vCPUs (Intel Xeon).", "Our DFT code, r²SCAN single point (56 atoms, 30 k-points): 59 s on 16 vCPUs (Intel Xeon).", "Our DFT code, r²SCAN single point with band energies, 5 runs (56 atoms): from 33 s (6 k-points, bands at 23 k-points) to 1.8 min (6 k-points, bands at 42 k-points) on 16 vCPUs, summing to 4.8 min.", "Our DFT code, HSE06 single point with band energies (56 atoms, 4 k-points, bands at 3 k-points): 17 min on 32 vCPUs (Intel Xeon).", "Our DFT code, r²SCAN DFPT Γ-point phonons, permittivity and Born charges with their ground state (56 atoms, 12 k-points, further k-points of its own for the field's response): 16 min on 16 vCPUs (Intel Xeon).", "pydefect, finite-size charge corrections, 14 runs: 2 to 4 s each on 4 vCPUs, summing to 38 s.", "Its runs, timed or not, include those on the perfect crystal, and any on an element, but not those behind its hull of competing phases."]}}